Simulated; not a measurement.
{"pair": "Ti–V", "atomic_numbers": [22, 23], "series": ["Short-range repulsion between Ti and another atom", "Short-range repulsion between V and another atom"], "about": "The energy of two neutral atoms as they're pushed together, over that of the separate atoms in the same method. It sets how an ion scatters and slows in plasma etching, sputtering and implantation. Each value is that of the lowest electronic state found with the nuclei at rest. A real collision can be too fast to stay in that state, and can eject electrons, and in a solid the neighbours change the last few eV.", "method": "All-electron calculations in PySCF, spin-unrestricted, with scalar relativity (spin-free X2C), Gaussian nuclei, density fitting and no spin–orbit coupling. The basis is Dyall's uncontracted all-electron triple-zeta one, to which we added even-tempered diffuse functions, and d and f functions in its gaps. It has no counterpoise correction. Of the functionals, r²SCAN is the main one, and only ωB97M-V has a term for dispersion.", "search": "At each distance r²SCAN searched the spins and the numbers of filled σ, π, δ and φ orbitals, in the like double-zeta basis, with real orbitals and the symmetry C2v. It moved one electron at a time, tried the neighbouring distances' configurations and orbitals, and tried opposite spins on the two atoms. The other methods ranked up to twelve of its configurations within 2 eV of its lowest, in that basis. Its own lowest few and each of theirs were then run in the triple-zeta basis, where each method gives its lowest. They all start from r²SCAN's orbitals, so they can miss a state that it puts higher or lacks, as where Hartree–Fock would part the two spins further, or slide into another of the same symmetry. No solution's stability was tested, so one may be a saddle point, and too high. For each free atom, up to eight within 2 eV were run in every method. A d-block atom was also run from every high-spin filling of its s and d orbitals, and of their hybrids. Under about 100 eV, Hartree–Fock then made a like search of its own for the pair, and gives the lower of its two results. MP2 and CCSD(T) weren't run on that search's states.", "correlated_methods": "CCSD(T) is unrestricted MP2 in the triple-zeta basis, plus the difference between CCSD(T) and MP2 in the double-zeta one, without its highest empty orbitals. For the pair it's the lowest over the configurations that are lowest in r²SCAN, ωB97M-V or MP2. A run with an amplitude over 0.6 has broken down, and isn't counted, for the pair or for an atom. CCSD(T) also needs the same Hartree–Fock determinant in both bases. So under 100 eV it isn't given where a jump in the difference between their MP2 correlation energies suggests otherwise, as at about 0.2% of points. MP2 and CCSD(T) correlate the outer 25 of the 45 electrons, and are given only at distances where a gap still lies between those and the rest. In MP2 tests of four heavy pairs that freeze shallow shells, that raised the repulsion by up to 4% at 20 to 110 eV, and by up to 16% at a few eV.", "formulas": "ZBL, Kr–C and Molière aren't calculations of this pair. They're the general screened Coulomb formulas that simulators of sputtering and implantation use, with the last two on Firsov's screening length, as in SDTrimSP's manual (Mutzke et al., report IPP 2019-02).", "numerical_checks": "A sample of 89 pairs was searched again, about twice as widely. Atoms with open d shells are the hardest to search, and there is one such atom in 39 of those pairs, and two in 14. Of the sample's 1845 distances, the second search was over 0.05 eV lower at 5 (at worst by 0.08 eV, for Mg–La at 2.2 Å, or 4% of its energy of 2.11 eV), and the first at 4 (at worst by 0.12 eV, for Br–Zr at 2 Å, or 7.1% of its energy of -1.67 eV). At 24 test geometries of 12 pairs, a much finer grid, exact integrals on the same density, and dropping fewer nearly dependent functions each moved r²SCAN's repulsion by at most 0.004 eV, and at most 0.7%.", "lab_check": "This sort of pair hasn't been checked against measurements, which we have only for pairs of noble gases. Pairs of noble gases missed our check against 26 curves of 14 pairs, which were fitted to the scattering of fast beams between 1954 and 1974, and mostly come from one review (Leonas, Sov. Phys. Usp. 15, 266 (1973)). At the middles of those curves, from 0.4 to 78 eV, r²SCAN's closest approach is off by a mean 5.4% (the mark was 5%, the signed mean is +3.7% and the worst 13%), CCSD(T)'s by 5.4% and the ZBL formula's by 9.7%. In its changes between pairs, of a mean 0.61 Å, r²SCAN is off by 21% (the mark was a third), with the right sign in 219 of the 222 over 0.1 Å.", "doubts": ["CCSD(T) puts the free Ti atom's configuration that is lowest in r²SCAN 0.9 eV over another. So the two methods' curves end in unlike atoms, and r²SCAN's last few eV are less sure, as are the formulas' errors against them.", "CCSD(T) puts the free V atom's configuration that is lowest in r²SCAN 0.3 eV over another. So the two methods' curves end in unlike atoms, and r²SCAN's last few eV are less sure, as are the formulas' errors against them.", "Some of these results are doubtful; see the notes after them."], "free_atoms_in_r²SCAN": {"Ti": {"spin": 4, "highest_filled_level_eV": -2.77, "spin_in_other_methods": {"PBE0": 2, "ωB97M-V": 2, "Hartree–Fock": 2, "MP2": 2, "CCSD(T)": 2}}, "V": {"spin": 5, "highest_filled_level_eV": -2.8, "spin_in_other_methods": {"ωB97M-V": 3, "Hartree–Fock": 3, "CCSD(T)": 3}}}, "energies_eV": [{"distance_Å": 0.2, "r²SCAN": 9580.1, "LDA": 9560.2, "PBE0": 9576.8, "ωB97M-V": 9581.4, "Hartree–Fock": 9592.2, "ZBL": 9376.3, "Kr–C": 9504.3, "Molière": 9200.7}, {"distance_Å": 0.25, "r²SCAN": 5974.8, "LDA": 5958.8, "PBE0": 5972.3, "ωB97M-V": 5975.8, "Hartree–Fock": 5984.1, "MP2": 5979.6, "CCSD(T)": 5981.0, "ZBL": 5819.2, "Kr–C": 5974.4, "Molière": 5887.6}, {"distance_Å": 0.3, "r²SCAN": 3871.9, "LDA": 3857.4, "PBE0": 3869.7, "ωB97M-V": 3872.6, "Hartree–Fock": 3881.3, "MP2": 3874.2, "CCSD(T)": 3876.4, "ZBL": 3819.9, "Kr–C": 3972.8, "Molière": 4020.9}, {"distance_Å": 0.35, "r²SCAN": 2591.3, "LDA": 2578.7, "PBE0": 2589.1, "ωB97M-V": 2591.9, "Hartree–Fock": 2597.9, "MP2": 2592.8, "CCSD(T)": 2594.6, "ZBL": 2613.9, "Kr–C": 2748.8, "Molière": 2875.0}, {"distance_Å": 0.4, "r²SCAN": 1800.9, "LDA": 1790.0, "PBE0": 1799.2, "ωB97M-V": 1801.7, "Hartree–Fock": 1806.9, "MP2": 1802.2, "CCSD(T)": 1804.0, "ZBL": 1847.7, "Kr–C": 1959.7, "Molière": 2124.7}, {"distance_Å": 0.45, "r²SCAN": 1299.9, "LDA": 1290.3, "PBE0": 1298.5, "ωB97M-V": 1300.7, "Hartree–Fock": 1305.6, "MP2": 1300.9, "CCSD(T)": 1302.8, "ZBL": 1340.7, "Kr–C": 1430.7, "Molière": 1608.9}, {"distance_Å": 0.5, "r²SCAN": 967.9, "LDA": 959.8, "PBE0": 967.0, "ωB97M-V": 968.9, "Hartree–Fock": 973.8, "MP2": 968.7, "CCSD(T)": 970.7, "ZBL": 994.0, "Kr–C": 1065.3, "Molière": 1240.6}, {"distance_Å": 0.6, "r²SCAN": 530.6, "LDA": 524.0, "PBE0": 530.1, "ωB97M-V": 531.5, "Hartree–Fock": 538.3, "MP2": 529.5, "CCSD(T)": 532.6, "ZBL": 575.1, "Kr–C": 619.2, "Molière": 766.6}, {"distance_Å": 0.7, "r²SCAN": 284.5, "LDA": 278.8, "PBE0": 284.2, "ωB97M-V": 285.3, "Hartree–Fock": 292.2, "MP2": 282.6, "CCSD(T)": 286.1, "ZBL": 350.4, "Kr–C": 378.4, "Molière": 490.7}, {"distance_Å": 0.8, "r²SCAN": 161.9, "LDA": 156.7, "PBE0": 161.9, "ωB97M-V": 162.8, "Hartree–Fock": 171.4, "MP2": 159.5, "CCSD(T)": 163.5, "ZBL": 221.9, "Kr–C": 240.3, "Molière": 321.5}, {"distance_Å": 0.9, "r²SCAN": 97.02, "LDA": 92.54, "PBE0": 96.96, "ωB97M-V": 97.7, "Hartree–Fock": 106.0, "MP2": 94.75, "CCSD(T)": 98.37, "ZBL": 144.7, "Kr–C": 157.2, "Molière": 214.3}, {"distance_Å": 1.0, "r²SCAN": 57.22, "LDA": 53.03, "PBE0": 57.32, "ωB97M-V": 58.0, "Hartree–Fock": 66.93, "MP2": 54.39, "CCSD(T)": 58.52, "ZBL": 96.71, "Kr–C": 105.2, "Molière": 144.7}, {"distance_Å": 1.1, "r²SCAN": 33.28, "LDA": 29.26, "PBE0": 33.51, "ωB97M-V": 34.14, "Hartree–Fock": 43.37, "MP2": 29.71, "CCSD(T)": 34.44, "ZBL": 65.93, "Kr–C": 71.75, "Molière": 98.72}, {"distance_Å": 1.2, "r²SCAN": 18.38, "LDA": 14.48, "PBE0": 18.72, "ωB97M-V": 19.3, "Hartree–Fock": 28.15, "MP2": 14.02, "CCSD(T)": 19.32, "ZBL": 45.74, "Kr–C": 49.63, "Molière": 67.91}, {"distance_Å": 1.3, "r²SCAN": 9.222, "LDA": 5.465, "PBE0": 9.659, "ωB97M-V": 10.23, "Hartree–Fock": 18.77, "MP2": 5.644, "CCSD(T)": 10.22, "ZBL": 32.24, "Kr–C": 34.72, "Molière": 47.05}, {"distance_Å": 1.4, "r²SCAN": 3.6, "LDA": 0.153, "PBE0": 4.039, "ωB97M-V": 4.725, "Hartree–Fock": 13.17, "MP2": -1.449, "CCSD(T)": 4.364, "ZBL": 23.04, "Kr–C": 24.51, "Molière": 32.79}, {"distance_Å": 1.5, "r²SCAN": 0.484, "LDA": -2.896, "PBE0": 1.011, "ωB97M-V": 1.694, "Hartree–Fock": 9.692, "MP2": -3.647, "CCSD(T)": 1.198, "ZBL": 16.69, "Kr–C": 17.43, "Molière": 22.97}, {"distance_Å": 1.6, "r²SCAN": -1.075, "LDA": -4.321, "PBE0": -0.42, "ωB97M-V": 0.264, "Hartree–Fock": 7.308, "MP2": -3.472, "CCSD(T)": -0.247, "ZBL": 12.24, "Kr–C": 12.48, "Molière": 16.16}, {"distance_Å": 1.8, "r²SCAN": -1.805, "LDA": -4.751, "PBE0": -1.045, "ωB97M-V": -0.382, "Hartree–Fock": 4.521, "MP2": -4.252, "CCSD(T)": -1.391, "ZBL": 6.799, "Kr–C": 6.484, "Molière": 8.093}], "closest_approach": {"about": "The turning point of a head-on collision with that energy in the centre-of-mass frame, by interpolating each method's energies.", "values": [{"energy_eV": 1, "distance_Å": {"r²SCAN": 1.478, "LDA": 1.38, "PBE0": 1.501, "ωB97M-V": 1.536, "MP2": 1.355, "CCSD(T)": 1.51, "ZBL": 2.551, "Kr–C": 2.394, "Molière": 2.425}, "formulas'_errors_in_%_of_r²SCAN's_distance": {"ZBL": 72.6, "Kr–C": 62.0, "Molière": 64.1}, "of_the_methods_but_Hartree–Fock": {"spread_in_%_of_r²SCAN's_distance": 12.3, "against_ZBL": "all stop the atoms closer together"}}, {"energy_eV": 3, "distance_Å": {"r²SCAN": 1.415, "LDA": 1.34, "PBE0": 1.427, "ωB97M-V": 1.448, "MP2": 1.331, "CCSD(T)": 1.435, "ZBL": 2.102, "Kr–C": 2.041, "Molière": 2.093}, "formulas'_errors_in_%_of_r²SCAN's_distance": {"ZBL": 48.6, "Kr–C": 44.3, "Molière": 47.9}, "of_the_methods_but_Hartree–Fock": {"spread_in_%_of_r²SCAN's_distance": 8.3, "against_ZBL": "all stop the atoms closer together"}}, {"energy_eV": 10, "distance_Å": {"r²SCAN": 1.289, "LDA": 1.243, "PBE0": 1.295, "ωB97M-V": 1.303, "Hartree–Fock": 1.489, "MP2": 1.244, "CCSD(T)": 1.303, "ZBL": 1.667, "Kr–C": 1.667, "Molière": 1.738}, "formulas'_errors_in_%_of_r²SCAN's_distance": {"ZBL": 29.3, "Kr–C": 29.3, "Molière": 34.8}, "of_the_methods_but_Hartree–Fock": {"spread_in_%_of_r²SCAN's_distance": 4.6, "against_ZBL": "all stop the atoms closer together"}}, {"energy_eV": 30, "distance_Å": {"r²SCAN": 1.118, "LDA": 1.096, "PBE0": 1.12, "ωB97M-V": 1.123, "Hartree–Fock": 1.185, "MP2": 1.099, "CCSD(T)": 1.125, "ZBL": 1.321, "Kr–C": 1.342, "Molière": 1.425}, "formulas'_errors_in_%_of_r²SCAN's_distance": {"ZBL": 18.1, "Kr–C": 20.0, "Molière": 27.4}, "of_the_methods_but_Hartree–Fock": {"spread_in_%_of_r²SCAN's_distance": 2.6, "against_ZBL": "all stop the atoms closer together"}}, {"energy_eV": 100, "distance_Å": {"r²SCAN": 0.894, "LDA": 0.885, "PBE0": 0.894, "ωB97M-V": 0.895, "Hartree–Fock": 0.913, "MP2": 0.89, "CCSD(T)": 0.897, "ZBL": 0.992, "Kr–C": 1.013, "Molière": 1.097}, "formulas'_errors_in_%_of_r²SCAN's_distance": {"ZBL": 10.9, "Kr–C": 13.3, "Molière": 22.6}, "of_the_methods_but_Hartree–Fock": {"spread_in_%_of_r²SCAN's_distance": 1.3, "against_ZBL": "all stop the atoms closer together"}}, {"energy_eV": 300, "distance_Å": {"r²SCAN": 0.691, "LDA": 0.688, "PBE0": 0.691, "ωB97M-V": 0.692, "Hartree–Fock": 0.695, "MP2": 0.69, "CCSD(T)": 0.692, "ZBL": 0.733, "Kr–C": 0.75, "Molière": 0.817}, "formulas'_errors_in_%_of_r²SCAN's_distance": {"ZBL": 6.1, "Kr–C": 8.6, "Molière": 18.2}, "of_the_methods_but_Hartree–Fock": {"spread_in_%_of_r²SCAN's_distance": 0.6, "against_ZBL": "all stop the atoms closer together"}}, {"energy_eV": 1000, "distance_Å": {"r²SCAN": 0.4945, "LDA": 0.4931, "PBE0": 0.4944, "ωB97M-V": 0.4947, "Hartree–Fock": 0.4955, "MP2": 0.4947, "CCSD(T)": 0.495, "ZBL": 0.499, "Kr–C": 0.511, "Molière": 0.544}, "formulas'_errors_in_%_of_r²SCAN's_distance": {"ZBL": 0.9, "Kr–C": 3.4, "Molière": 9.9}, "of_the_methods_but_Hartree–Fock": {"spread_in_%_of_r²SCAN's_distance": 0.4, "against_ZBL": "all stop the atoms closer together"}}, {"energy_eV": 3000, "distance_Å": {"r²SCAN": 0.3312, "LDA": 0.3307, "PBE0": 0.3311, "ωB97M-V": 0.3312, "Hartree–Fock": 0.3315, "MP2": 0.3313, "CCSD(T)": 0.3314, "ZBL": 0.3313, "Kr–C": 0.3377, "Molière": 0.3433}, "formulas'_errors_in_%_of_r²SCAN's_distance": {"ZBL": 0.0, "Kr–C": 2.0, "Molière": 3.7}, "of_the_methods_but_Hartree–Fock": {"spread_in_%_of_r²SCAN's_distance": 0.2, "against_ZBL": "they disagree on the sign"}}]}, "momentum_transfer_cross_section": {"about": "The classical scattering integral of 1 − cos θ over the impact area, at that energy in the centre-of-mass frame, by our own quadrature. A calculated curve counts only where it's positive, so the pair's attraction is left out. The nuclear stopping is the energy that the moving atom loses to one at rest, integrated over the impact area, and so is that area times half its loss in a head-on collision. It's for the elements' mean masses, and leaves out electronic stopping.", "values": [{"energy_eV": 100, "area_Å²": {"r²SCAN": 2.93, "LDA": 2.87, "PBE0": 2.93, "ωB97M-V": 2.94, "MP2": 2.9, "CCSD(T)": 2.95, "ZBL": 3.69, "Kr–C": 3.86, "Molière": 4.46}, "formulas'_errors_in_%_of_r²SCAN's_area": {"ZBL": 25.9, "Kr–C": 31.5, "Molière": 52.1}, "nuclear_stopping": {"Ti on V": {"energy_in_the_laboratory_eV": 194, "eV_Å²": {"r²SCAN": 284.0, "ZBL": 358.0}}, "V on Ti": {"energy_in_the_laboratory_eV": 206, "eV_Å²": {"r²SCAN": 303.0, "ZBL": 381.0}}}}, {"energy_eV": 300, "area_Å²": {"r²SCAN": 1.8, "LDA": 1.78, "PBE0": 1.8, "ωB97M-V": 1.8, "MP2": 1.8, "CCSD(T)": 1.81, "ZBL": 2.09, "Kr–C": 2.19, "Molière": 2.6}, "formulas'_errors_in_%_of_r²SCAN's_area": {"ZBL": 16.1, "Kr–C": 21.6, "Molière": 44.2}, "nuclear_stopping": {"Ti on V": {"energy_in_the_laboratory_eV": 582, "eV_Å²": {"r²SCAN": 524.0, "ZBL": 608.0}}, "V on Ti": {"energy_in_the_laboratory_eV": 619, "eV_Å²": {"r²SCAN": 557.0, "ZBL": 647.0}}}}, {"energy_eV": 1000, "area_Å²": {"r²SCAN": 0.974, "LDA": 0.969, "PBE0": 0.973, "ωB97M-V": 0.974, "MP2": 0.975, "CCSD(T)": 0.976, "ZBL": 1.02, "Kr–C": 1.07, "Molière": 1.24}, "formulas'_errors_in_%_of_r²SCAN's_area": {"ZBL": 4.3, "Kr–C": 9.4, "Molière": 27.4}, "nuclear_stopping": {"Ti on V": {"energy_in_the_laboratory_eV": 1940, "eV_Å²": {"r²SCAN": 944.0, "ZBL": 984.0}}, "V on Ti": {"energy_in_the_laboratory_eV": 2064, "eV_Å²": {"r²SCAN": 1000.0, "ZBL": 1050.0}}}}, {"energy_eV": 3000, "area_Å²": {"r²SCAN": 0.468, "LDA": 0.466, "PBE0": 0.468, "ωB97M-V": 0.468, "MP2": 0.469, "CCSD(T)": 0.469, "ZBL": 0.473, "Kr–C": 0.495, "Molière": 0.537}, "formulas'_errors_in_%_of_r²SCAN's_area": {"ZBL": 1.0, "Kr–C": 5.7, "Molière": 14.7}, "nuclear_stopping": {"Ti on V": {"energy_in_the_laboratory_eV": 5819, "eV_Å²": {"r²SCAN": 1360.0, "ZBL": 1370.0}}, "V on Ti": {"energy_in_the_laboratory_eV": 6193, "eV_Å²": {"r²SCAN": 1450.0, "ZBL": 1460.0}}}}]}, "electronic_states": {"about": "In r²SCAN. The screening is the energy as a share of the bare nuclei's repulsion. The spin is the excess of electrons with one spin over those with the other, or 2S. Where S² is well over S(S + 1), the determinant mixes several spin states, and its spin needn't be the true ground state's. Other methods' spins are given where their lowest configuration's differs. A dipole is positive if the second atom's end is. The next configuration's energy is over the lowest's, and is given only where one that was run lies within 1 eV. It has to differ in its numbers of σ, π, δ or φ electrons, or of doubly filled orbitals.", "values": [{"distance_Å": 0.2, "screening": 0.263, "electrons": "21 σ, 20 π, 4 δ", "spin": 1, "S²": 0.76, "highest_filled_level_eV": -4.3, "dipole_D": 0.41, "starts_tried": 7}, {"distance_Å": 0.25, "screening": 0.205, "electrons": "21 σ, 20 π, 4 δ", "spin": 1, "S²": 0.76, "highest_filled_level_eV": -4.09, "dipole_D": 0.41, "starts_tried": 8}, {"distance_Å": 0.3, "screening": 0.159, "electrons": "20 σ, 21 π, 4 δ", "spin": 1, "S²": 0.77, "highest_filled_level_eV": -2.96, "dipole_D": -0.68, "next_configuration_eV": 0.75, "starts_tried": 8}, {"distance_Å": 0.35, "screening": 0.124, "electrons": "20 σ, 21 π, 4 δ", "spin": 1, "S²": 0.77, "highest_filled_level_eV": -3.04, "dipole_D": -0.74, "next_configuration_eV": 0.79, "starts_tried": 10}, {"distance_Å": 0.4, "screening": 0.0989, "electrons": "20 σ, 21 π, 4 δ", "spin": 1, "S²": 0.77, "highest_filled_level_eV": -2.86, "dipole_D": -0.77, "next_configuration_eV": 0.44, "starts_tried": 10}, {"distance_Å": 0.45, "screening": 0.0803, "electrons": "20 σ, 21 π, 4 δ", "spin": 1, "S²": 0.77, "highest_filled_level_eV": -2.67, "dipole_D": -0.8, "next_configuration_eV": 0.1, "starts_tried": 9}, {"distance_Å": 0.5, "screening": 0.0664, "electrons": "21 σ, 20 π, 4 δ", "spin": 1, "S²": 0.76, "highest_filled_level_eV": -2.77, "dipole_D": 0.59, "next_configuration_eV": 0.26, "starts_tried": 6}, {"distance_Å": 0.6, "screening": 0.0437, "electrons": "21 σ, 20 π, 4 δ", "spin": 1, "S²": 0.75, "highest_filled_level_eV": -2.77, "dipole_D": -1.55, "starts_tried": 6}, {"distance_Å": 0.7, "screening": 0.0273, "electrons": "21 σ, 20 π, 4 δ", "spin": 1, "S²": 0.75, "highest_filled_level_eV": -2.94, "dipole_D": -2.01, "starts_tried": 8}, {"distance_Å": 0.8, "screening": 0.0178, "electrons": "21 σ, 20 π, 4 δ", "spin": 1, "S²": 0.75, "highest_filled_level_eV": -3.1, "dipole_D": -0.3, "starts_tried": 7}, {"distance_Å": 0.9, "screening": 0.012, "electrons": "22 σ, 20 π, 3 δ", "spin": 1, "S²": 0.75, "highest_filled_level_eV": -5.46, "dipole_D": 0.29, "next_configuration_eV": 0.85, "starts_tried": 8}, {"distance_Å": 1.0, "screening": 0.00785, "electrons": "22 σ, 20 π, 3 δ", "spin": 1, "S²": 0.75, "highest_filled_level_eV": -3.86, "dipole_D": 0.27, "starts_tried": 14}, {"distance_Å": 1.1, "screening": 0.00502, "electrons": "22 σ, 20 π, 3 δ", "spin": 1, "S²": 0.75, "highest_filled_level_eV": -2.89, "dipole_D": 0.14, "spin_in_other_methods": {"Hartree–Fock": 3}, "starts_tried": 17}, {"distance_Å": 1.2, "screening": 0.00303, "electrons": "22 σ, 20 π, 3 δ", "spin": 1, "S²": 0.75, "highest_filled_level_eV": -2.28, "dipole_D": -0.02, "spin_in_other_methods": {"Hartree–Fock": 3}, "next_configuration_eV": 0.78, "starts_tried": 25}, {"distance_Å": 1.3, "screening": 0.00165, "electrons": "22 σ, 20 π, 3 δ", "spin": 1, "S²": 0.75, "highest_filled_level_eV": -1.92, "dipole_D": -0.17, "spin_in_other_methods": {"PBE0": 3, "Hartree–Fock": 3, "MP2": 3, "CCSD(T)": 3}, "next_configuration_eV": 0.16, "starts_tried": 26}, {"distance_Å": 1.4, "screening": 0.000692, "electrons": "23 σ, 20 π, 2 δ", "spin": 1, "S²": 1.76, "highest_filled_level_eV": -3.01, "dipole_D": -0.82, "spin_in_other_methods": {"LDA": 3, "PBE0": 3, "ωB97M-V": 3, "Hartree–Fock": 3, "CCSD(T)": 3}, "next_configuration_eV": 0.31, "starts_tried": 30}, {"distance_Å": 1.5, "screening": 9.97e-05, "electrons": "23 σ, 20 π, 2 δ", "spin": 3, "S²": 3.76, "highest_filled_level_eV": -3.31, "dipole_D": -0.8, "spin_in_other_methods": {"Hartree–Fock": 1, "MP2": 1}, "next_configuration_eV": 0.5, "starts_tried": 34}, {"distance_Å": 1.6, "screening": -0.000236, "electrons": "23 σ, 20 π, 2 δ", "spin": 3, "S²": 3.77, "highest_filled_level_eV": -3.54, "dipole_D": -0.77, "spin_in_other_methods": {"Hartree–Fock": "1, though it failed on another state, which may be lower", "MP2": "1, though it failed on another state, which may be lower", "CCSD(T)": "1, though it failed on another state, which may be lower"}, "next_configuration_eV": 0.55, "starts_tried": 34}, {"distance_Å": 1.8, "screening": -0.000446, "electrons": "23 σ, 20 π, 2 δ", "spin": 3, "S²": 3.88, "highest_filled_level_eV": -3.52, "dipole_D": -0.57, "spin_in_other_methods": {"Hartree–Fock": 1, "MP2": 1}, "next_configuration_eV": 0.49, "starts_tried": 35}]}, "convergence_with_the_basis": [{"distance_Å": 0.35, "r²SCAN_eV": {"double_zeta": 2626.1, "triple_zeta": 2591.3, "quadruple_zeta": 2590.3}, "triple_over_quadruple_in_%": 0.0}, {"distance_Å": 0.7, "r²SCAN_eV": {"double_zeta": 293.2, "triple_zeta": 284.5, "quadruple_zeta": 284.0}, "triple_over_quadruple_in_%": 0.2}, {"distance_Å": 1.1, "r²SCAN_eV": {"double_zeta": 34.25, "triple_zeta": 33.28, "quadruple_zeta": 33.16}, "triple_over_quadruple_in_%": 0.4}, {"distance_Å": 1.4, "r²SCAN_eV": {"double_zeta": 3.621, "triple_zeta": 3.6, "quadruple_zeta": 3.596}, "triple_over_quadruple_in_%": 0.1}], "against_VASP": {"about": "How close VASP's PAW files can come. These are other runs than those above: r²SCAN without spin and with Fermi smearing of 0.3 eV, for the pair and its atoms, so that both codes treat spin and occupations alike. The values are free energies. VASP had its PBE-made files, a cubic box of 11 Å and the stated cutoff. Its error is against PySCF with all electrons, and includes those of its frozen cores, its overlapping spheres, its cutoff and its box, and that of PySCF's basis. The box's reached 3.5% in tests with Cs, at 3 eV. VASP's error is given as a percentage only where the all-electron repulsion is over 3 eV. A null is a run that didn't converge or finish, as VASP's may not where its spheres overlap far.", "values": [{"distance_Å": 0.8, "all_electrons_eV": 158.6, "VASP_eV": {"Ti and V at 400 eV": 56.66, "Ti_pv and V_pv at 400 eV": 254.6, "Ti_sv_GW and V_sv_GW at 900 eV": 219.4}, "error_in_%": {"Ti and V at 400 eV": -64.3, "Ti_pv and V_pv at 400 eV": 60.5, "Ti_sv_GW and V_sv_GW at 900 eV": 38.3}}, {"distance_Å": 0.9, "all_electrons_eV": 93.55, "VASP_eV": {"Ti and V at 400 eV": 35.9, "Ti_pv and V_pv at 400 eV": 162.6, "Ti_sv_GW and V_sv_GW at 900 eV": 122.1}, "error_in_%": {"Ti and V at 400 eV": -61.6, "Ti_pv and V_pv at 400 eV": 73.8, "Ti_sv_GW and V_sv_GW at 900 eV": 30.5}}, {"distance_Å": 1.0, "all_electrons_eV": 53.79, "VASP_eV": {"Ti and V at 400 eV": 21.07, "Ti_pv and V_pv at 400 eV": 96.11, "Ti_sv_GW and V_sv_GW at 900 eV": 65.76}, "error_in_%": {"Ti and V at 400 eV": -60.8, "Ti_pv and V_pv at 400 eV": 78.7, "Ti_sv_GW and V_sv_GW at 900 eV": 22.2}}, {"distance_Å": 1.1, "all_electrons_eV": 29.83, "VASP_eV": {"Ti and V at 400 eV": 11.18, "Ti_pv and V_pv at 400 eV": 52.61, "Ti_sv_GW and V_sv_GW at 900 eV": 34.19}, "error_in_%": {"Ti and V at 400 eV": -62.5, "Ti_pv and V_pv at 400 eV": 76.4, "Ti_sv_GW and V_sv_GW at 900 eV": 14.6}}, {"distance_Å": 1.2, "all_electrons_eV": 14.85, "VASP_eV": {"Ti and V at 400 eV": 4.593, "Ti_pv and V_pv at 400 eV": 26.62, "Ti_sv_GW and V_sv_GW at 900 eV": 16.36}, "error_in_%": {"Ti and V at 400 eV": -69.1, "Ti_pv and V_pv at 400 eV": 79.2, "Ti_sv_GW and V_sv_GW at 900 eV": 10.2}}, {"distance_Å": 1.3, "all_electrons_eV": 5.56, "VASP_eV": {"Ti and V at 400 eV": 0.251, "Ti_pv and V_pv at 400 eV": 11.7, "Ti_sv_GW and V_sv_GW at 900 eV": 5.99}, "error_in_%": {"Ti and V at 400 eV": -95.5, "Ti_pv and V_pv at 400 eV": 110.4, "Ti_sv_GW and V_sv_GW at 900 eV": 7.7}}, {"distance_Å": 1.4, "all_electrons_eV": 0.054, "VASP_eV": {"Ti and V at 400 eV": -2.446, "Ti_pv and V_pv at 400 eV": 3.52, "Ti_sv_GW and V_sv_GW at 900 eV": 0.118}}, {"distance_Å": 1.5, "all_electrons_eV": -2.954, "VASP_eV": {"Ti and V at 400 eV": -3.994, "Ti_pv and V_pv at 400 eV": -0.847, "Ti_sv_GW and V_sv_GW at 900 eV": -2.975}}, {"distance_Å": 1.6, "all_electrons_eV": -4.407, "VASP_eV": {"Ti and V at 400 eV": -4.798, "Ti_pv and V_pv at 400 eV": -3.101, "Ti_sv_GW and V_sv_GW at 900 eV": -4.43}}, {"distance_Å": 1.8, "all_electrons_eV": -5.065, "VASP_eV": {"Ti and V at 400 eV": -5.212, "Ti_pv and V_pv at 400 eV": -4.625, "Ti_sv_GW and V_sv_GW at 900 eV": -5.07}}, {"distance_Å": 2.0, "all_electrons_eV": -4.647, "VASP_eV": {"Ti and V at 400 eV": -4.814, "Ti_pv and V_pv at 400 eV": -4.503, "Ti_sv_GW and V_sv_GW at 900 eV": -4.646}}]}, "notes_on_the_results": {"doubts": ["At 1.5, 1.6, 1.8 Å a coupled-cluster amplitude is over 0.25, so one determinant describes the pair poorly, and MP2 and CCSD(T) are less sure there.", "At 1.1, 1.2, 1.3, 1.4, 1.5, 1.6, 1.8 Å MP2 is over 1.5 eV and over 10% from CCSD(T), so its second order isn't enough there."]}, "run_times": ["a free atom's levels in PySCF, in r²SCAN and then Hartree–Fock, to choose its frozen core, 2 runs (1 atoms): 5 s each on 16 vCPUs (AMD EPYC).", "all-electron runs of a free atom in PySCF: a search of its configurations in r²SCAN, and then LDA, PBE0, ωB97M-V, Hartree–Fock, MP2 and CCSD(T), 2 runs (1 atoms): 135 to 179 s each on 16 vCPUs (AMD EPYC).", "all-electron runs of the pair at each distance in PySCF: a search of its configurations in r²SCAN, and then LDA, PBE0, ωB97M-V, Hartree–Fock, MP2 and CCSD(T) (2 atoms): 4,725 s on 32 vCPUs (AMD EPYC).", "a search of the pair's configurations, in all-electron Hartree–Fock in PySCF (2 atoms): 1,022 s on 16 vCPUs (AMD EPYC).", "all-electron runs of a free atom in PySCF, from each high-spin filling of its s and d orbitals: r²SCAN, LDA, PBE0, ωB97M-V, Hartree–Fock, MP2 and CCSD(T), 2 runs (1 atoms): 83 to 87 s each on 16 vCPUs (Intel Xeon).", "all-electron r²SCAN single points without spin in PySCF, of the pair and its atoms (2 atoms): 158 s on 16 vCPUs (Intel Xeon)."]}